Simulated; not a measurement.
{"material": "amorphous SiO₂/largely crystalline HfO₂ with an oxide layer of 50% Eu and 50% Zr", "family": "dipole layers between amorphous silica and largely crystalline hafnia", "design": {"dopant": "Zr", "codopant": "Eu", "share": 50}, "added_cations_1e14_per_cm2": {"Eu": 3.63, "Zr": 3.63}, "method": "Learned potentials made this structure. NEP89 quenched the two films, and PET-MAD relaxed them, and then, with every mass set to 25 u, melted the middle of the stack at 5000 K, held it at 3200 K for 4.5 ps, cooled it to 1400 K in 9 ps and then to 100 K, and relaxed it. r²SCAN in VASP at 420 eV (PAW, Γ point, dipole correction) then relaxed it for up to 12 steps, towards 0.12 eV/Å. Atoms tagged 0 stayed where the potentials put them, and those tagged 2 moved as one body. A threshold shift is the vacuum step of a blank, which is the same stack with a layer of HfO₂, less this stack's. The learned potential is poor for open 4f shells, so it melted Y in place of Eu, and only the DFT relaxation tells the two apart. There Eu is trivalent, with its 4f electrons held in the core, so their levels are left out of the gap. Our DFT code has no PAW file of Eu, Gd or Yb with 4f in the core, so VASP calculated these cells. The undoped ones are our DFT code's.", "check_against_measurements": "This method missed its check: for six elements, differences between mean shifts were 0.32 V off, where 0.25 was allowed and predicting no change gives 0.44. That supports a large change's direction, and not its size. The other quantities are unchecked. No measured shift was compared for Eu. No measured shift was compared for Zr.", "limits": "There is no silicon channel, gate metal or fixed charge, and the layer was put at the interface by hand. The potentials have no explicit long-range electrostatics. PET-MAD's energies favour large dipoles more than r²SCAN's do, so it probably exaggerates differences between layers. The slab's free faces can set its gap. The melt's height is fixed by an assumed volume for each oxide, which the added thickness mostly repeats.", "note": "This is one small glass. Its step scatters from glass to glass by 0.6 to 1.2 V, depending on the layer, so only the mean of many is a prediction. A state's shares are of its weight inside VASP's PAW spheres, and another division would give other shares.", "zero_of_the_shifts": "The blank only adds HfO₂ to HfO₂, which should shift nothing, yet its vacuum step lies 0.26 ± 0.05 V from that of the stack with no layer, for an unknown cause. So the zero of these shifts is unsure by about that much, and those from the blank were mostly more negative than the measured ones.", "threshold_shift_of_all_cells_V": {"mean": -0.274, "standard_error": 0.07, "cells": 127, "mean_from_the_stack_with_no_layer": -0.013}, "r2SCAN": {"vacuum_step_hafnia_less_silica_eV": -1.673, "slab_gap_eV": 4.35, "highest_filled_state_shares": {"O": 0.83, "Si": 0.0, "Hf": 0.03, "Zr": 0.0, "Eu": 0.14}, "lowest_empty_state_shares": {"O": 0.15, "Si": 0.0, "Hf": 0.32, "Zr": 0.48, "Eu": 0.05}, "threshold_shift_V": 0.925, "largest_force_left_eV_per_angstrom": 0.137, "dopants": {"Eu": {"effective_coordination_number": 5.59, "oxygen_bond_angstrom": 2.321, "share_of_its_oxygens_on_Si": 0.33, "share_of_its_oxygens_on_Hf": 0.5}, "Zr": {"effective_coordination_number": 4.62, "oxygen_bond_angstrom": 2.03, "share_of_its_oxygens_on_Si": 0.22, "share_of_its_oxygens_on_Hf": 0.5}}, "Si_O_Si_bridges": 44, "oxygens_on_one_Si": 8, "O_O_bonds": 0}, "structure_from_the_learned_potentials": {"cell_angstrom": [10.5, 10.5, 29.0], "elements": "O Si Si O Si Si O O O O O O O O Si Si O Si O O Si O Si O O O O O O O O O Si Si Si Si O Si O O O O O O O O O Si Si Si O O Si O Si Si Si O O Si O Si O O O O O O O O Si O O O O Hf O Hf Hf O O Hf O O Hf O O O O O O O O O Hf O O O O Hf Hf O Hf Hf Hf O O Hf O Hf O O Hf Hf Hf O Hf O Hf Hf O Hf O O O O O O O O O O O O Hf O O Hf O O Hf Hf O O Zr Eu O O Zr O O Eu O O O O O Zr Eu O O O Eu O Zr O", "tags": "0011110101001001111010101000011110000011100111111000010001011110000010012121122121112112222211121212122112222122222112121111111221211112222112121111111111111111111111", "positions_angstrom": [[3.792, 8.636, 7.578], [7.759, 6.128, 5.845], [9.761, 1.202, 9.392], [8.603, 7.734, 14.526], [0.013, 8.775, 8.893], [2.277, 9.35, 11.012], [2.529, 9.743, 5.649], [4.542, 5.069, 9.824], [0.84, 8.974, 7.452], [9.669, 7.385, 8.893], [9.82, 1.981, 7.981], [0.315, 0.647, 5.961], [1.08, 8.72, 10.121], [5.934, 2.507, 5.555], [5.158, 8.145, 8.319], [6.569, 0.289, 11.645], [9.53, 4.297, 12.046], [3.196, 1.075, 8.974], [4.1, 3.75, 11.909], [5.305, 6.587, 7.937], [1.462, 2.6, 10.512], [7.894, 6.068, 7.456], [5.306, 4.013, 10.843], [7.062, 10.428, 5.509], [5.906, 2.897, 9.839], [6.581, 5.103, 5.397], [7.075, 1.338, 7.707], [5.059, 8.904, 5.272], [7.426, 7.683, 5.436], [5.327, 8.299, 9.911], [3.319, 8.175, 11.491], [6.578, 0.456, 10.046], [9.453, 3.835, 10.543], [0.003, 4.905, 5.984], [1.467, 10.311, 6.734], [2.9, 5.617, 5.778], [6.392, 8.9, 7.577], [5.436, 4.038, 5.862], [2.298, 4.264, 14.028], [5.24, 9.916, 12.059], [8.87, 2.271, 10.301], [0.161, 3.307, 5.831], [8.515, 2.015, 5.658], [6.603, 4.193, 11.879], [1.793, 10.041, 12.388], [0.674, 1.208, 10.226], [2.861, 2.485, 9.735], [6.904, 3.086, 13.085], [6.081, 1.557, 8.966], [7.073, 1.446, 6.088], [10.377, 5.223, 7.583], [4.625, 1.343, 8.286], [3.629, 8.592, 5.942], [8.684, 4.922, 9.629], [6.535, 8.962, 5.938], [9.963, 1.967, 6.361], [4.356, 5.309, 8.202], [1.69, 2.728, 12.134], [9.2, 5.596, 5.263], [3.04, 3.288, 13.002], [3.153, 10.372, 10.057], [4.927, 8.385, 11.49], [9.534, 10.102, 9.134], [1.372, 5.433, 5.31], [4.016, 4.548, 5.191], [2.956, 5.472, 7.404], [5.168, 4.098, 7.478], [2.117, 0.875, 7.808], [0.523, 3.793, 10.006], [3.246, 7.139, 5.37], [9.157, 5.873, 8.436], [6.357, 1.653, 12.477], [4.14, 7.433, 23.809], [0.657, 3.899, 20.129], [0.643, 10.247, 23.764], [5.854, 0.076, 19.688], [0.625, 9.156, 20.098], [0.642, 3.627, 22.274], [4.143, 8.879, 22.287], [9.052, 6.565, 17.898], [5.894, 5.042, 21.792], [2.38, 5.29, 19.642], [7.648, 6.456, 20.008], [5.893, 9.181, 18.203], [4.141, 3.626, 22.276], [4.31, 2.846, 16.415], [5.827, 3.372, 14.271], [5.894, 10.292, 21.802], [0.641, 4.993, 23.749], [7.64, 10.246, 23.763], [7.644, 4.994, 23.749], [2.392, 5.041, 21.793], [7.597, 3.907, 20.103], [9.356, 9.063, 18.13], [2.34, 0.022, 19.671], [7.639, 2.189, 23.805], [9.371, 3.852, 18.205], [7.639, 7.434, 23.808], [7.698, 1.129, 19.782], [5.891, 6.289, 23.379], [7.57, 7.899, 18.582], [4.14, 2.187, 23.807], [0.642, 8.88, 22.289], [7.614, 2.594, 18.34], [5.746, 4.451, 16.026], [2.393, 2.512, 21.992], [9.392, 7.766, 21.997], [7.642, 8.88, 22.288], [9.391, 10.293, 21.807], [5.896, 5.304, 19.697], [5.891, 7.766, 21.996], [2.391, 10.293, 21.805], [9.391, 6.287, 23.379], [9.39, 1.045, 23.388], [2.391, 6.288, 23.379], [2.58, 6.632, 18.045], [9.325, 5.261, 19.645], [0.642, 2.189, 23.804], [9.402, 10.463, 19.622], [5.891, 1.041, 23.386], [7.289, 2.414, 16.356], [0.72, 7.893, 18.216], [4.135, 6.434, 19.994], [4.067, 1.118, 19.938], [5.774, 1.457, 18.201], [4.298, 5.704, 15.866], [5.949, 4.035, 18.106], [9.391, 2.514, 21.994], [4.146, 10.245, 23.761], [2.159, 4.047, 17.98], [4.143, 4.992, 23.749], [4.076, 3.906, 20.015], [0.66, 7.223, 16.337], [0.552, 1.182, 19.919], [4.18, 7.875, 18.56], [9.392, 5.041, 21.792], [5.89, 2.513, 21.993], [7.64, 3.628, 22.275], [2.392, 7.767, 21.997], [2.311, 1.478, 18.139], [4.056, 2.571, 18.392], [2.392, 1.044, 23.387], [7.659, 9.148, 20.163], [0.642, 7.433, 23.808], [2.092, 0.472, 14.116], [5.145, 1.255, 15.224], [8.335, 2.682, 13.778], [5.893, 6.72, 18.175], [9.236, 6.283, 15.83], [4.142, 9.122, 20.15], [0.58, 6.4, 19.615], [10.494, 3.464, 13.708], [3.434, 10.339, 15.293], [2.418, 9.119, 18.189], [3.493, 1.897, 13.714], [0.356, 1.388, 14.728], [7.816, 9.901, 12.205], [0.578, 2.612, 18.495], [8.677, 1.122, 15.474], [9.437, 1.337, 17.82], [5.84, 7.549, 12.532], [6.947, 10.253, 14.93], [2.189, 5.423, 16.063], [7.457, 5.438, 15.789], [7.163, 8.689, 13.653], [10.472, 4.806, 15.373]]}, "structure_after_r2SCAN": {"cell_angstrom": [10.5, 10.5, 29.0], "elements": "O Si Si O Si Si O O O O O O O O Si Si O Si O O Si O Si O O O O O O O O O Si Si Si Si O Si O O O O O O O O O Si Si Si O O Si O Si Si Si O O Si O Si O O O O O O O O Si O O O O Hf O Hf Hf O O Hf O O Hf O O O O O O O O O Hf O O O O Hf Hf O Hf Hf Hf O O Hf O Hf O O Hf Hf Hf O Hf O Hf Hf O Hf O O O O O O O O O O O O Hf O O Hf O O Hf Hf O O Zr Eu O O Zr O O Eu O O O O O Zr Eu O O O Eu O Zr O", "tags": "0011110101001001111010101000011110000011100111111000010001011110000010012121122121112112222211121212122112222122222112121111111221211112222112121111111111111111111111", "positions_angstrom": [[3.792, 8.636, 7.578], [7.759, 6.128, 5.845], [9.688, 1.161, 9.359], [8.38, 7.707, 14.432], [-0.024, 8.772, 8.863], [2.206, 9.372, 10.989], [2.529, 9.743, 5.649], [4.462, 5.07, 9.823], [0.84, 8.974, 7.452], [9.66, 7.372, 8.896], [9.82, 1.981, 7.981], [0.315, 0.647, 5.961], [1.023, 8.743, 10.096], [5.934, 2.507, 5.555], [5.158, 8.145, 8.319], [6.47, 0.315, 11.661], [9.312, 4.255, 11.992], [3.188, 1.087, 8.972], [3.942, 3.679, 11.871], [5.305, 6.587, 7.937], [1.371, 2.563, 10.473], [7.894, 6.068, 7.456], [5.177, 3.994, 10.844], [7.062, 10.428, 5.509], [5.861, 2.913, 9.842], [6.581, 5.103, 5.397], [7.075, 1.338, 7.707], [5.059, 8.904, 5.272], [7.426, 7.683, 5.436], [5.277, 8.307, 9.905], [3.224, 8.173, 11.45], [6.52, 0.458, 10.06], [9.334, 3.787, 10.494], [0.003, 4.905, 5.984], [1.467, 10.311, 6.734], [2.9, 5.617, 5.778], [6.392, 8.9, 7.577], [5.436, 4.038, 5.862], [2.095, 4.264, 13.934], [5.179, 9.872, 12.058], [8.768, 2.221, 10.245], [0.161, 3.307, 5.831], [8.515, 2.015, 5.658], [6.422, 4.226, 11.911], [1.683, 10.018, 12.369], [0.592, 1.167, 10.198], [2.78, 2.493, 9.703], [6.646, 3.106, 13.114], [6.075, 1.573, 8.969], [7.073, 1.446, 6.088], [10.377, 5.223, 7.583], [4.625, 1.343, 8.286], [3.629, 8.592, 5.942], [8.616, 4.893, 9.572], [6.535, 8.962, 5.938], [9.963, 1.967, 6.361], [4.356, 5.309, 8.202], [1.564, 2.646, 12.095], [9.2, 5.596, 5.263], [2.878, 3.238, 12.98], [3.117, 10.402, 10.077], [4.826, 8.36, 11.46], [9.458, 10.071, 9.072], [1.372, 5.433, 5.31], [4.016, 4.548, 5.191], [2.956, 5.472, 7.404], [5.168, 4.098, 7.478], [2.117, 0.875, 7.808], [0.42, 3.763, 10.009], [3.246, 7.139, 5.37], [9.157, 5.873, 8.436], [6.162, 1.681, 12.448], [3.56, 7.54, 23.617], [0.084, 4.01, 19.968], [0.062, 10.354, 23.572], [5.268, 0.17, 19.488], [0.037, 9.255, 19.924], [0.062, 3.734, 22.082], [3.562, 8.986, 22.095], [8.561, 6.675, 17.79], [5.314, 5.149, 21.6], [1.838, 5.411, 19.495], [7.096, 6.55, 19.833], [5.34, 9.275, 18.024], [3.561, 3.734, 22.084], [3.777, 3.077, 16.296], [5.506, 3.419, 14.235], [5.314, 10.399, 21.61], [0.061, 5.1, 23.557], [7.059, 10.354, 23.571], [7.064, 5.101, 23.557], [1.812, 5.148, 21.601], [7.045, 4.007, 19.95], [8.799, 9.178, 17.952], [1.781, 0.122, 19.499], [7.059, 2.296, 23.613], [8.803, 3.947, 18.048], [7.059, 7.541, 23.616], [7.102, 1.211, 19.561], [5.31, 6.396, 23.187], [7.022, 7.984, 18.412], [3.559, 2.294, 23.615], [0.062, 8.988, 22.097], [7.074, 2.694, 18.181], [5.258, 4.597, 15.887], [1.812, 2.619, 21.8], [8.812, 7.873, 21.805], [7.061, 8.987, 22.096], [8.81, 10.4, 21.615], [5.353, 5.406, 19.53], [5.31, 7.873, 21.804], [1.811, 10.4, 21.613], [8.81, 6.395, 23.187], [8.81, 1.152, 23.196], [1.811, 6.396, 23.187], [2.043, 6.736, 17.921], [8.77, 5.36, 19.482], [0.061, 2.296, 23.612], [8.846, 10.561, 19.453], [5.311, 1.149, 23.194], [6.858, 2.343, 16.251], [0.15, 7.974, 18.084], [3.592, 6.542, 19.834], [3.504, 1.228, 19.763], [5.146, 1.517, 17.95], [3.918, 5.938, 15.709], [5.48, 4.131, 17.947], [8.81, 2.621, 21.802], [3.565, 10.352, 23.569], [1.66, 4.134, 17.883], [3.562, 5.1, 23.557], [3.543, 4.017, 19.845], [0.156, 7.279, 16.23], [0.009, 1.274, 19.786], [3.63, 7.967, 18.391], [8.812, 5.148, 21.6], [5.309, 2.62, 21.801], [7.06, 3.735, 22.083], [1.812, 7.874, 21.805], [1.755, 1.569, 17.98], [3.464, 2.695, 18.237], [1.811, 1.151, 23.195], [7.094, 9.243, 19.974], [0.061, 7.54, 23.616], [1.868, 0.424, 14.119], [4.866, 1.245, 15.431], [8.067, 2.71, 13.818], [5.345, 6.82, 18.038], [8.84, 6.238, 15.74], [3.58, 9.234, 19.962], [0.037, 6.49, 19.475], [10.291, 3.398, 13.66], [3.14, 10.268, 15.361], [1.831, 9.21, 18.048], [3.279, 1.858, 13.755], [0.104, 1.297, 14.679], [7.727, 9.982, 12.28], [0.039, 2.708, 18.366], [8.39, 1.039, 15.432], [8.955, 1.417, 17.733], [5.689, 7.477, 12.496], [6.636, 10.17, 14.932], [1.801, 5.502, 15.919], [7.003, 5.507, 15.728], [6.944, 8.682, 13.599], [10.114, 4.752, 15.349]]}, "run_times": ["melt and quench of 2 cells with the learned potential PET-MAD, 64 runs (166 atoms): 3,130 to 5,239 s each on 4 vCPUs (AMD EPYC, Intel Xeon).", "r²SCAN relaxation in VASP, 128 runs (166 atoms): 823 to 12,157 s each on 16 vCPUs (AMD EPYC, Intel Xeon).", "HSE06 single point in VASP, 4 runs (166 atoms): 1,653 to 2,322 s each on 16 vCPUs (AMD EPYC, Intel Xeon)."]}